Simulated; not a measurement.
{"formula": "SrAcNpN4", "space_group": "I4mm", "property": "band gap", "method": {"name": "HSE06, without phonons or spin–orbit coupling, but for the values that name the coupling", "program": "dft", "known_error": "In our three tests on gaps that end in an empty f level, HSE06 without spin–orbit coupling lay 0 to 1.1 eV above the measured optical gap."}, "notes": ["The change that spin–orbit coupling makes to the gap is from HSE06 made self-consistent with it.", "Coordinates of k are in the reciprocal axes of the conventional cell."], "values": {"band_gap_eV": 1.59, "gap_type": "direct", "valence_top_at": "zone-boundary point k = (0.5, 0.5, 0)", "conduction_bottom_at": "zone-boundary point k = (0.5, 0.5, 0)", "least_direct_gap_eV": 1.59, "band_gap_with_spin_orbit_eV": 0.8, "gap_type_with_spin_orbit": "indirect", "least_direct_gap_with_spin_orbit_eV": 1.09}, "structure": {"cell": {"a": 4.246, "c": 13.014}, "sites": [["Sr", "2a", 0, 0, 0], ["Ac", "2a", 0, 0, 0.2921], ["Np", "2a", 0, 0, 0.6424], ["N", "2a", 0, 0, 0.4876], ["N", "2a", 0, 0, 0.8011], ["N", "4b", 0, 0.5, 0.1488]], "relaxed_in": "r²SCAN", "starting_structure": "a calculated one from the Alexandria database"}, "ground_state": {"method": "r²SCAN", "program": "dft", "energy_above_hull_meV_per_atom": 78, "band_gap_eV": 0.64, "band_gap_with_spin_orbit_eV": 0.0, "magnetic_order": "none"}, "notes_on_the_results": {"notes": ["The remaining notes are on the crystal's structure and ground state.", "Spin–orbit coupling takes the ground state's density of states at the Fermi level from 0.00 to 0.15 per eV per atom."]}, "run_times": {"this_property": ["HSE06 single point with band energies (7 atoms, 147 k-points, bands at 7 k-points): 30 min on 16 vCPUs (Intel Xeon).", "HSE06+SOC single point with band energies (7 atoms, 147 k-points, bands at 2 k-points): 64 min on 32 vCPUs (AMD EPYC).", "Together these used 42 vCPU-hours."]}}